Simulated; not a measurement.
{"formula": "VWF6", "space_group": "R-3", "property": "relaxed structure and formation energy", "method": {"name": "r²SCAN+U (U = 1 eV on V and 3 eV on W)", "program": "dft", "known_error": "On oxides and halides with a U in our tests, it missed measured formation enthalpies by 0.03 eV per atom and volumes by 1% on average. Its competing phases and elements may have used any of our builds. Put on one zero, their energies agreed within 0.13 meV per atom in nine of ten, but about one magnetic run in fifty ended in another state."}, "notes": ["A learned potential took the relaxation's first steps, and DFT finished it. No distortion of lower symmetry was looked for, except any that an order of spins or orbitals brings, so the crystal may be unstable against one.", "The values with spin–orbit coupling rest on a further run, with no atom moved and the spins started along c. All the others leave it out.", "The hull is built from a list of measured and predicted phases of these elements, in the same method. Most of those were relaxed by a learned potential and then loosely by DFT, which in a few left the potential's cell as it was.", "The energies of the metals with a U, and of O₂, F₂ and Cl₂, each have a shift that is fitted to measured formation enthalpies.", "In our tests on fluorides of Cr and Co, the method favoured the metal's higher valence by about 0.2 eV per metal atom, which bears on the energy above the hull.", "The formation energy is relative to V's fitted energy, W's fitted energy and F₂'s fitted energy.", "Our list of phases has no other structure of this formula, so none was compared.", "The formation energy isn't corrected for spin–orbit coupling.", "The gap in r²SCAN+U may be too narrow, but a U on Mo or W can also open a gap in a crystal that is really a metal.", "The magnetic orders were compared without spin–orbit coupling, which is strong on W, and can change which is lowest.", "r²SCAN+U can choose the wrong magnetic order, or give one to a crystal that really has none."], "caution": "Some of these results are doubtful; see the notes after them.", "values": {"formation_energy_eV_per_atom": -2.829, "energy_above_hull_meV_per_atom": 13, "band_gap_eV": 0.55, "gap_is_direct": false, "least_direct_gap_eV": 0.64, "density_g_per_cm3": 5.32, "volume_Å3_per_atom": 13.61, "magnetic_order": "ferromagnetic", "kind_of_order_is_decided_in_this_method": true, "net_moment_μB_per_formula_unit": 5.0, "band_gap_with_spin_orbit_eV": 0.56, "dimensions_of_bonding": 3, "is_polar": false, "nearest_neighbours_Å": {"W–F": 1.99, "V–F": 2.05}, "neighbours": {"V": "6 F at 2.05 Å [VF₆ octahedron]", "W": "6 F at 1.99 Å [WF₆ octahedron]", "F": "1 W at 1.99 Å and 1 V at 2.05 Å (W–F–V 141°)"}, "shortest_distances_of_other_pairs_Å": {"V–W": 3.81}, "lowest_mixture_of_other_formulas": [{"formula": "VF3", "space_group": "R-3c", "share_of_atoms": 0.5, "formation_energy_eV_per_atom": -3.192}, {"formula": "WF3", "space_group": "R-3c", "share_of_atoms": 0.5, "formation_energy_eV_per_atom": -2.493, "structure_is_from": "our own calculations"}], "energy_above_that_mixture_meV_per_atom": 13}, "structure": {"cell": {"a": 5.119, "c": 14.388}, "sites": [["V", "3a", 0, 0, 0], ["W", "3b", 0, 0, 0.5], ["F", "18f", 0.0104, 0.3726, 0.2502]], "relaxed_in": "r²SCAN+U (U = 1 eV on V and 3 eV on W)", "before_relaxation": {"source": "a calculated one from the Alexandria database", "space_group": "R-3", "cell": {"a": 5.379, "c": 14.62}, "sites": [["V", "3a", 0, 0, 0], ["W", "3b", 0, 0, 0.5], ["F", "18f", 0.0116, 0.3915, 0.2493]]}}, "notes_on_the_results": {"notes": ["Through its 6 F, V shares corners with 6 W. Through its 6 F, W shares corners with 6 V.", "Occupations of the d shells' natural orbitals, out of 1 for each spin, with U = 1 eV on V and 3 eV on W: V, majority 0.96 × 2, 0.94, 0.12 × 2 and minority 0.10 × 2, 0.03 × 3; W, majority 0.98 × 2, 0.33, 0.26 × 2 and minority 0.24 × 2, 0.14, 0.12 × 2.", "The electrons with a U may settle in several states, and this is the lowest that a search found in this cell.", "The band gap is indirect, from a point near k = (0.45, −0.21, 1.48) to the zone-boundary point k = (0.5, 0, 0.5). Both edges of the gap belong to the majority spin. The least direct gap within one spin lies at the zone-boundary point k = (0.5, 0, 0.5). Here k is in the reciprocal axes of the conventional cell."]}, "run_times": {"relaxation_and_ground_state": ["The learned potential PET-OMat, first guess at the structure, which DFT may not use (8 atoms): 12 s on 4 vCPUs (AMD EPYC).", "r²SCAN+U single point, 10 runs (spin-polarised): from 6 s (8 atoms, 4×4×4 k-mesh, light settings) to 27 s (8 atoms, 432 k-points) on 4 vCPUs (AMD EPYC), summing to 2.0 min.", "r²SCAN+U single point, 10 runs (spin-polarised): from 11 s (8 atoms, 8×8×8 k-mesh) to 47 s (32 atoms, 128 k-points) on 16 vCPUs (AMD EPYC), summing to 3.5 min.", "r²SCAN+U search for the lowest filling of the orbitals, 2 runs (8 atoms, 25 k-points, spin-polarised, light settings): 5 to 32 s each on 4 vCPUs (AMD EPYC).", "r²SCAN+U relaxation, 6 runs (spin-polarised): from 11 s (8 atoms, 196 k-points, 7 steps) to 61 s (32 atoms, 50 k-points, 8 steps) on 16 vCPUs (AMD EPYC), summing to 2.9 min.", "r²SCAN+U single point (8 atoms, 196 k-points, light settings): 10 s on 4 vCPUs (AMD EPYC).", "r²SCAN+U single point with band energies, 3 runs (8 atoms, 8×8×8 k-mesh, spin-polarised): from 8 s (bands at 52 k-points) to 15 s (bands at 248 k-points) on 16 vCPUs (AMD EPYC), summing to 31 s.", "r²SCAN+U single point with band energies (8 atoms, 100 k-points, bands at 17 k-points, spin-polarised): 11 s on 4 vCPUs (AMD EPYC).", "r²SCAN+U+SOC single point with band energies (8 atoms, 100 k-points, bands at 17 k-points): 10 s on 16 vCPUs (AMD EPYC).", "Together these used 2.1 vCPU-hours."]}}